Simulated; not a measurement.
{"formula": "Rb2Na3InO4", "space_group": "Pnnm", "property": "relaxed structure and formation energy", "method": {"name": "r²SCAN", "program": "dft", "known_error": "On oxides and halides in our tests, it missed measured formation enthalpies by 0.07 eV per atom and volumes by 1% on average. Its competing phases and elements may have used any of our builds. Put on one zero, their energies agreed within 0.13 meV per atom in nine of ten, but about one magnetic run in fifty ended in another state."}, "notes": ["A learned potential took the relaxation's first steps, and DFT finished it. No distortion of lower symmetry was looked for, except any that an order of spins or orbitals brings, so the crystal may be unstable against one.", "The hull is built from a list of measured and predicted phases of these elements, in the same method. Most of those were relaxed by a learned potential and then loosely by DFT, which in a few left the potential's cell as it was.", "A label such as Rb1 counts that element's sites, in the structure's order.", "The formation energy is relative to bcc Rb, bcc Na, tetragonal In and O₂ molecules.", "Our list of phases has no other structure of this formula, so none was compared.", "The gap in r²SCAN is typically 20 to 30% too narrow, by our tests."], "values": {"formation_energy_eV_per_atom": -1.535, "energy_above_hull_meV_per_atom": 0, "cohesive_energy_eV_per_atom": 3.38, "band_gap_eV": 2.59, "gap_is_direct": true, "least_direct_gap_eV": 2.59, "density_g_per_cm3": 3.98, "volume_Å3_per_atom": 17.45, "magnetic_order": "none", "dimensions_of_bonding": 3, "is_polar": false, "nearest_neighbours_Å": {"In–O": 2.07, "Na–O": 2.24, "Rb–O": 2.93}, "neighbours": {"Rb1": "6 O (2 at 2.93, 2 at 2.96 and 2 at 3.01 Å)", "Rb2": "6 O at 3.04 to 3.18 Å and 5 Na (2 at 3.16, 2 at 3.24 and 1 at 3.33 Å) [RbO₆ octahedron, angles 67 to 107°]", "Na1": "4 O (2 at 2.24 and 2 at 2.39 Å) [NaO₄, with angles of 92, 103, 114 and 123°]", "Na2": "4 O at 2.32 to 2.39 Å [NaO₄, with angles of 88 to 125°]", "In": "4 O (2 at 2.07, 1 at 2.09 and 1 at 2.10 Å) [InO₄ tetrahedron, angles 105 to 115°]", "O1, O2 and O3": "1 In at 2.07 to 2.10 Å, 3 Na at 2.24 to 2.39 Å and 3 Rb at 2.93 to 3.18 Å"}, "shortest_distances_of_other_pairs_Å": {"Na–In": 2.87, "Na–Na": 2.87, "Rb–In": 3.5, "Rb–Rb": 3.64}, "lowest_mixture_of_other_formulas": [{"formula": "Na5InO4", "space_group": "Pbca", "share_of_atoms": 0.5, "formation_energy_eV_per_atom": -1.567, "structure_is_from": "the Materials Project"}, {"formula": "Rb8In2O7", "space_group": "P2_1/c", "share_of_atoms": 0.425, "formation_energy_eV_per_atom": -1.464, "structure_is_by_analogy": true}, {"formula": "Na2O", "space_group": "Fm-3m", "share_of_atoms": 0.075, "formation_energy_eV_per_atom": -1.356, "structure_is_from": "the Materials Project"}], "energy_above_that_mixture_meV_per_atom": -27}, "structure": {"cell": {"a": 9.608, "b": 9.785, "c": 7.424}, "sites": [["Rb", "4e", 0, 0, 0.2451], ["Rb", "4g", 0.2668, 0.2575, 0], ["Na", "4g", 0.2642, 0.9175, 0], ["Na", "8h", 0.0183, 0.3532, 0.2493], ["In", "4g", 0.2229, 0.6273, 0], ["O", "4g", 0.0629, 0.7741, 0], ["O", "4g", 0.4169, 0.7248, 0], ["O", "8h", 0.1925, 0.5175, 0.2351]], "relaxed_in": "r²SCAN", "before_relaxation": {"source": "a calculated one from the Materials Project", "space_group": "Pnnm", "cell": {"a": 9.784, "b": 9.909, "c": 7.558}, "sites": [["Rb", "4e", 0, 0, 0.2451], ["Rb", "4g", 0.2682, 0.259, 0], ["Na", "4g", 0.2657, 0.919, 0], ["Na", "8h", 0.018, 0.3535, 0.2474], ["In", "4g", 0.2243, 0.6279, 0], ["O", "4g", 0.0644, 0.7748, 0], ["O", "4g", 0.4178, 0.7255, 0], ["O", "8h", 0.1933, 0.5183, 0.2343]]}}, "notes_on_the_results": {"notes": ["Through its 4 O, each Na shares edges with 2 Na and 1 In, and corners with 4 Na (Na–O–Na 103 to 125°) and 2 In. Through its 4 O, In shares edges with 3 Na, and corners with 6 Na. That count leaves out Rb.", "The relaxed crystal is itself among the listed phases, one from the Materials Project, and the Materials Project or the COD lists a sample in its space group.", "No moments survive from a start with parallel spins.", "The band gap is direct, at Γ."]}, "run_times": {"relaxation_and_ground_state": ["The learned potential PET-MAD, first guess at the structure, which DFT may not use (40 atoms): 15 s on 4 vCPUs (AMD EPYC).", "r²SCAN single point, 2 runs (40 atoms): 38 s (54 k-points) and 48 s (3×3×3 k-mesh, spin-polarised) on 4 vCPUs (Intel Xeon).", "r²SCAN relaxation (40 atoms, 3×3×3 k-mesh, 5 steps): 18 s on 16 vCPUs (AMD EPYC).", "r²SCAN single point with band energies (40 atoms, 3×3×3 k-mesh, bands at 47 k-points): 3 s on one H100 GPU.", "r²SCAN single point with band energies (40 atoms, 3×3×3 k-mesh, bands at 9 k-points): 36 s on 4 vCPUs (Intel Xeon 6975P-C).", "Together these used 14 vCPU-minutes and 3 s of an H100."]}}